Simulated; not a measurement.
{"formula": "Fe4Pd15Te", "space_group": "P4/mmm", "property": "magnetocrystalline anisotropy and orbital moments", "method": {"name": "r²SCAN with spin–orbit coupling, in the projected form, by second variation, summed by tetrahedra", "program": "dft", "known_error": "On 20 ferromagnetic metals in our tests, given their measured structures and orders, it had the measured easy direction for 16 and the anisotropy constant within a factor of two for 10, but another order can reverse its sign. r²SCAN has no unique form for spins that can tilt. On 60 random magnets with small cells, in the DFT code but with smearing, older PAW data and coarser k-meshes, the spin–orbit part in its multicollinear form, which we trust less, differed from the projected form's by a median of 21%, and had the other sign for 6. In the projected form, second variation came within 10% of self-consistent runs for 56 of the 58 of those that had both."}, "notes": ["These values belong to the calculated collinear order, which may well not be the real one, and another order would have others.", "The anisotropy is for 0 K, and includes the dipolar energy. We haven't tested the orbital moments against measurements.", "An element's sites are numbered as they come in the structure.", "The remaining notes are on the crystal's structure and ground state.", "r²SCAN can give a metal moments that are too large, or that the real one lacks, and can choose the wrong order."], "caution": "The crystal's structure or ground state is in some doubt; see the notes after the results.", "values": {"anisotropy_constant_MJ_per_m3": -0.47, "anisotropy_energy_meV_per_magnetic_atom": -0.22, "easy_plane_at_right_angles_to": "c", "direction_is_clear_of_the_k_point_error": true, "field_that_turns_it_out_of_the_plane_T": 1.7, "spin_magnetisation_T": 0.7, "orbital_moments_μB": {"spins along c": {"Fe1": 0.061, "Fe2": 0.067, "Pd1": 0.005, "Pd2": 0.035, "Pd3": 0.027, "Pd4": 0.037, "Pd5": 0.027, "Pd6": 0.036}, "spins along a": {"Fe1": 0.063, "Fe2": 0.068, "Pd1": 0.002, "Pd2": 0.035, "Pd3": 0.03, "Pd4": 0.036, "Pd5": 0.028, "Pd6": 0.036}}}, "structure": {"cell": {"a": 3.899, "c": 19.558}, "sites": [["Fe", "2g", 0, 0, 0.2074], ["Fe", "2g", 0, 0, 0.4023], ["Pd", "1c", 0.5, 0.5, 0], ["Pd", "2e", 0, 0.5, 0.5], ["Pd", "2h", 0.5, 0.5, 0.2081], ["Pd", "2h", 0.5, 0.5, 0.4027], ["Pd", "4i", 0, 0.5, 0.1112], ["Pd", "4i", 0, 0.5, 0.3056], ["Te", "1a", 0, 0, 0]], "relaxed_in": "r²SCAN", "starting_structure": "a calculated one from the Alexandria database"}, "ground_state": {"method": "r²SCAN", "program": "dft", "energy_above_hull_meV_per_atom": 32, "magnetic_order": "ferromagnetic", "kind_of_order_is_decided_in_this_method": false}, "notes_on_the_results": {"notes": ["Spin–orbit coupling is added to the collinear state by second variation. In r²SCAN the spin moments within atomic spheres are Fe1 3.58, Fe2 3.56, Pd2 0.33, Pd3 0.29, Pd4 0.34, Pd5 0.21, Pd6 0.33 μB. The magnetic atoms are taken to be those of Fe1 and Fe2.", "The spins lie in the plane at right angles to c. Along c they cost 0.216 meV per magnetic atom more, so K = −0.47 MJ/m³, to within about 0.03 from the k-points and how they are summed.", "In meV per magnetic atom, the energy along a less that along c is made of −0.168 from spin–orbit coupling in second variation with smearing, −0.029 from removing the smearing and −0.020 from the dipolar fields between the atoms (without a sample's shape). Half the change in each element's spin–orbit energy is Fe −0.062, Pd +0.076, Te −0.167. That splits what two elements cause together equally between them, and would add up to the first part if second order were exact.", "Orbital moments are means over a site's atoms, projected on orthogonalised (Löwdin) atomic orbitals, in second variation, and positive where parallel to the atom's spin.", "As a magnet it has no easy axis, and so no magnetic hardness.", "The dipolar part is summed over the spin density of the run without spin–orbit coupling. It leaves out each atom's field on itself, taking an atom to be all the points that lie nearest to it.", "In its projected form, r²SCAN sees the spin density only along the direction that is being tested, so a tilt of the spins away from that direction has no exchange field.", "The finest k-mesh has 1,296 points. The directions' energies are summed on it by tetrahedra, which have no smearing but converge more slowly with the k-mesh. The density, the spin and orbital moments and the elements' shares have a Gaussian smearing of 0.1 eV. The PAW data and the cutoff, of 561 eV, are the defaults of the DFT code.", "The remaining notes are on the crystal's structure and ground state.", "The magnetic order is undecided, since the lowest states are too close to rank with confidence."]}, "run_times": {"this_property": ["r²SCAN single point (20 atoms, 162 k-points, spin-polarised): 36 s on 8 vCPUs (Intel Xeon).", "NumPy and SciPy, dipolar sum over the spin density: 8 s on 8 vCPUs (Intel Xeon).", "r²SCAN single point with force-theorem magnetic anisotropy, continued from the converged state, 2 runs (20 atoms, 162 k-points, spin-polarised): 2.5 min and 10 min (1,296-point k-mesh for the non-self-consistent bands) on 8 vCPUs (Intel Xeon).", "Together these used 1.8 vCPU-hours."]}}